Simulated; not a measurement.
{"formula": "Fr2KVF6", "space_group": "R-3m", "property": "orbital make-up of the electronic states", "method": {"name": "r²SCAN+U (U = 1 eV on V), with Löwdin's projections of the states", "program": "our DFT code", "known_error": "In our tests on eleven compounds of Cr to Ni, VASP's U, which acts on other orbitals than our DFT code's, gave the d states 1 to 9 points more of the valence edge, in one made the lowest empty state another band's, and moved the d states' centre up by up to 0.4 eV and the anion's p down by up to 0.6 in the five where those were compared, while another choice of orbitals often changes a share by 10 to 60% of itself."}, "notes": ["Our DFT code projects the states on free atoms' orbitals, made orthogonal by Löwdin's method, and our own script averages over energy, so counts and shares are approximate.", "A shell's centre is the mean energy of the middle 80% of its filled states, over all its element's atoms, and its marks are the means around their 10% and 90% points. Its count includes its share of the bonds, so a formally empty shell has one too.", "What a shell has below the lowest energy that is counted, as in the 2s bands of N, O and F, is left out, so its count can be short.", "Energies are from the valence-band top, and states are counted down to −12 eV, or −17 for K 3p. A shell may have gaps between its marks, so its centre is a mean and needn't be a level. Weight in a distant band can pull a mark far out, and the centre too.", "The U lowers the filled states of the shell that it acts on and raises the empty ones, so these figures depend on its size.", "The shares of the highest filled and the lowest empty state are means over any states that are degenerate with them. Those within 0.3 eV can differ, since a flatter band nearby can outweigh that state.", "The rest of the states lies in shells that aren't named, such as most elements' outer s, or in no orbital, as between the atoms. Most metals' empty p shells aren't projected on, so their neighbours' counts and shares take in part of that weight.", "The values leave out spin–orbit coupling.", "The remaining notes are on the crystal's structure and ground state.", "Nearly all the compounds of Fr from which the hull is built are copies of like elements' compounds, so a missing competing phase is likelier than usual.", "In our tests on five chlorides and bromides, the gap in r²SCAN with a U was up to 1.5 eV too narrow. We have tested no fluoride, whose gap may be several eV too narrow.", "r²SCAN+U can choose the wrong magnetic order, or give one to a crystal that really has none.", "With a U, an order of the d orbitals can distort a crystal far more than it really does."], "caution": "The crystal's structure or ground state is in some doubt; see the notes after the results.", "structure": {"cell": {"a": 6.457, "c": 15.888}, "sites": [["Fr", "6c", 0, 0, 0.2493], ["K", "3a", 0, 0, 0], ["V", "3b", 0, 0, 0.5], ["F", "18h", 0.1427, 0.8573, 0.5713]], "relaxed_in": "r²SCAN+U (U = 1 eV on V)", "starting_structure": "a guess, made by putting other elements into another crystal's structure, with its cell estimated from like compounds, by learned potentials and a fit to DFT's volumes"}, "values": {"filled_shells": {"K 3p": {"electrons_per_atom": 6.0, "centre_eV": -12.96, "lower_mark_eV": -13.0, "upper_mark_eV": -12.9}, "V 3d": {"electrons_per_atom": 2.9, "centre_eV": -2.26, "lower_mark_eV": -5.6, "upper_mark_eV": 0.0}, "F 2p": {"electrons_per_atom": 5.7, "centre_eV": -4.35, "lower_mark_eV": -5.7, "upper_mark_eV": -3.5}}, "shares_within_0.3_eV_of_the_valence_band_top_percent": {"V 3d": 79, "F 2p": 19, "the rest": 2}, "shares_within_0.3_eV_of_the_conduction_band_bottom_percent": {"V 3d": 88, "F 2p": 10, "the rest": 2}, "shares_of_the_highest_filled_state_percent": {"V 3d": 79, "F 2p": 19, "the rest": 1}, "shares_of_the_lowest_empty_state_percent": {"V 3d": 87, "F 2p": 11, "the rest": 2}, "other_spins_edge_below_the_valence_band_top_eV": 3.44, "other_spins_edge_above_the_conduction_band_bottom_eV": 1.23, "top_and_bottom_have_opposite_spins": false}, "ground_state": {"method": "r²SCAN+U", "program": "our DFT code", "energy_above_hull_meV_per_atom": 0, "magnetic_order": "ferromagnetic", "kind_of_order_is_decided_in_this_method": false}, "notes_on_the_results": {"notes": ["The highest energy at which K 3p holds most of the states is −12.88 eV, and the next band begins 5.40 eV above that.", "The remaining notes are on the crystal's structure and ground state.", "The crystal's structure is within 0.1 Å of space group Fm-3m.", "The crystal's relaxation began in space group Fm-3m with 10 atoms in the primitive cell, and didn't keep that symmetry.", "The magnetic order is undecided, since the lowest states are too close to rank with confidence.", "The electrons with a U may settle in several states, and this is the lowest that a search found in this cell."]}, "run_times": {"this_property": ["Our DFT code, r²SCAN+U single point with density of states (10 atoms, 5×5×5 k-mesh, 11×11×11 k-mesh for the density of states, spin-polarised): 28 s on 16 vCPUs (Intel Xeon)."]}}